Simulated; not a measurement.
{"formula": "Mg3HfRh4", "space_group": "P4/mmm", "property": "surface energy and work function", "of": {"face": "(1 0 1)", "terminations": ["half a plane of Rh, with MgHf at 0.90 Å beneath it as cut", "half a plane of Rh, with 2 Mg at 0.90 Å beneath it as cut"]}, "method": {"name": "r²SCAN on a slab", "program": "dft", "known_error": "In our r²SCAN tests, work functions were 0.2 eV too low on average and up to 0.7 (37 faces of 16 crystals), and five elements' mean surface energies within 21% of measurement; compounds' are untested."}, "notes": ["The surface stress is rough: in our test on one face of a metal, it went from 0.8 to 1.9 N/m with the mesh and the thickness.", "The cut leaves half of one plane on each side, and a face that ends in a whole plane can have very different values.", "The slab's two sides differ, so its energy and stress are their means, and any pair of numbers is in the order of the terminations.", "The slab is bare and stoichiometric. A learned potential (PET-OMat) chose its cut and starting positions, from which r²SCAN relaxed it, with its middle held. A reconstruction may have been missed, and no other thickness was tried.", "The values leave out spin–orbit coupling."], "structure": {"cell": {"a": 4.418, "c": 6.264}, "sites": [["Mg", "1a", 0, 0, 0], ["Mg", "1b", 0, 0, 0.5], ["Mg", "1c", 0.5, 0.5, 0], ["Hf", "1d", 0.5, 0.5, 0.5], ["Rh", "4i", 0, 0.5, 0.2496]], "relaxed_in": "r²SCAN", "starting_structure": "a calculated one from the Open Quantum Materials Database", "slab": {"atoms": 24, "thickness_A": 10.8, "surface_cell": {"a": 4.42, "b": 7.67, "gamma": 90.0}}}, "values": {"mean_surface_energy_J_per_m2": 2.11, "work_function_eV": [3.96, 4.12], "mean_tensile_surface_stress_averaged_over_directions_N_per_m": 1.4, "outer_atoms_move_out_from_slab_middle_A": [{"Rh": -0.19}, {"Rh": -0.28}]}, "ground_state": {"method": "r²SCAN", "program": "dft", "energy_above_hull_meV_per_atom": 0, "magnetic_order": "none"}, "notes_on_the_results": {"notes": ["The cut breaks 29.5 Mg–Rh (2.71 Å), 17.7 Rh–Rh (3.12 to 3.13 Å), 8.9 Mg–Hf (3.12 to 3.13 Å), 8.9 Mg–Mg (3.12 to 3.13 Å) and 5.9 Hf–Rh (2.71 Å) bonds per nm², for the two new faces together.", "Another cut of this face gives 2.15 J/m², as the mean of its two sides.", "Another cut of this face gives 2.14 J/m²."]}, "run_times": {"this_property": ["The learned potential PET-OMat, first guess at the structure, which DFT may not use (8 atoms): 10 s on 4 vCPUs (Intel Xeon).", "The learned potential PET-OMat, screening and relaxations of candidate slabs, 4 runs (at most 112 atoms): from 22 s (1 face) to 2.7 min (13 faces) on 16 vCPUs, summing to 4.3 min.", "r²SCAN relaxation in a fixed cell, 5 runs (cell with vacuum): from 23 s (16 atoms, 81 k-points, 4 steps) to 2.9 min (48 atoms, 25 k-points, 6 steps) on 16 vCPUs (Intel Xeon), summing to 6.0 min.", "r²SCAN single point, 4 runs: from 22 s (8 atoms, 1,859 k-points) to 90 s (8 atoms, 1,872 k-points) on 4 vCPUs (Intel Xeon), summing to 3.5 min.", "r²SCAN single point, 5 runs: from 51 s (24 atoms, 117 k-points, cell with vacuum) to 2.4 min (48 atoms, 56 k-points, cell with vacuum) on 16 vCPUs (Intel Xeon), summing to 7.6 min.", "Together these used 5.0 vCPU-hours.", "These runs were for 5 cuts of its faces together."]}}